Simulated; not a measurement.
{"fragment": "SiH2Cl", "formula": "SiH2Cl", "covered_by": "Cl*, 8 in the cell, or 6.9 a nm²", "face": "NiSi(111)", "about": "Part of a network of reactions for the thermal atomic layer deposition of NiSi on itself. The slab was cut from the crystal at rev-vdW-DF2's lattice (a = 5.156, b = 3.364, c = 5.600 Å), and is 8.2 Å thick, with its lowest 57% of atoms held and Ni and Si outermost. In rev-vdW-DF2 it had the lowest surface energy, by only 1 to 3%, of 39 endings of 9 low-index faces that aren't polar, each in its smallest cell, at chemical potentials midway between those of the film's equilibria with its two neighbouring solids. In rev-vdW-DF2's tests of this slab with Cl, CO and an adatom, a finer k-mesh than the energies' moved an energy of adsorption by up to 0.01 eV (0.8%), a wider cell (where the site was the same) by 0.009 eV (0.7%), and more held layers by 0.03 eV (2.3%), where the percentages are of those energies' mean size.", "method": "Plane-wave PAW DFT in our DFT code. rev-vdW-DF2 made the structures and vibrations, from starts that learned potentials proposed, and r²SCAN+rVV10, optB88-vdW and RPBE are single points on those structures. optB88-vdW is close kin to rev-vdW-DF2, so their agreement shows little. RPBE has no dispersion, so it binds large fragments too weakly, to the slab and to each other. A star marks what is adsorbed. Energies are electronic, with no zero-point energy unless they say so. PET-MAD ran with D3 dispersion. The slab is Ni42Si48, with its lowest 51 atoms held, in a cell of 1.16 nm² by 25 Å, with a dipole correction. Its k-mesh is 2×2 shifted for structures and 3×3 shifted for energies, which are extrapolated from a Gaussian smearing of 0.2 eV. Each energy had a search for lower electronic states. rev-vdW-DF2's also tested for a magnet, and the other methods have spin only where it found one. In a bond or a structure the slab's atoms are marked (s) and the layer's (l), and z is from the slab's highest atom under the layer alone. Atoms count as bonded within 1.22 times the sum of their covalent radii plus 0.1 Å, and hollows of different stacking aren't told apart. Wavenumbers are with the slab held still, so by the reduced mass the stretch of a bond to one of its atoms is too low, by up to about half where that atom is much the lighter. The layer is held still too, so the stretch of a heavy atom's bond to one of its light atoms can be several times too low. The layer's copies are spectators, and whatever the equation names is added to them. Every structure has that same count, which stay whole on the slab but are arranged anew, and its energy is taken against the layer alone, as its own search arranged it, which needn't be the lowest way. What is added can squeeze the spectators into the rest of a small cell, which can cost more than on a wide face at this coverage. Only a metal atom that is added, bare or in a complex, may bond to spectators, and not if one of its ligands is their like. Any other bond to one counts as another species, and so as another step. Whether such a layer would form, or last at a process's temperature, isn't tested here.", "the_layer_alone_in_rev-vdW-DF2": {"copies_by_their_bonds": {"Cl to 1 Si": 6, "Cl to 1 Ni and 1 Si": 2}}, "known_errors": ["Against 9 binding energies of H, O and small molecules on Ru, Rh and Ir, derived from measurements, the mean absolute error was 0.33 eV (29% of the mean size) in rev-vdW-DF2, 0.49 (43%) in r²SCAN+rVV10, 0.33 (29%) in optB88-vdW and 0.29 (25%) in RPBE. In rev-vdW-DF2, all of them were too strong. RPBE's error is mostly that of NH₃ and two alkanes, which it binds too weakly or not at all. In rev-vdW-DF2, 7 differences between them of over 0.2 eV (0.61 on average) were 25% off, and 100% had the right sign. So rev-vdW-DF2 missed our pass mark (0.2 eV and 25%, with differences under 50% off and 85% right in sign). Trends between faces are barely tested. No measured case had a halogen, a precursor or a large ligand, or was on Mo or a compound.", "That check is of clean faces. Among spectators only two values were checked, water's binding among O on Ru and CO's barrier to burning among O on Rh (with 0.44 of a layer, against the measured 0.5), and the mean absolute error was 0.18 eV (20% of the mean size) in rev-vdW-DF2, 0.33 (37%) in r²SCAN+rVV10, 0.18 (21%) in optB88-vdW and 0.27 (30%) in RPBE. These are too few for a pass.", "A lower arrangement may exist. A fragment that is no step's reactant has seldom had such a start.", "Of 161 random states and tops on covered faces, a search twice as long from another seed found one lower by over 0.1 eV for 29 (18%), by 1.12 eV at most, and only a higher one for 25. It found one for 1 of the 2 that had none.", "In 14 random cases with no spin in the narrower cells, VASP's r²SCAN+rVV10 gave the saddles' heights over their two ends within 0.008 eV of this program's on average (1.0% of their mean size), and 0.04 eV at worst."], "search": "The learned potential PET-MAD relaxed 62 starts, and then 32 changes to the lowest. Some were set aside, as it bonded to a spectator (7 starts); a spectator rose out of contact with the slab (6 starts). Another learned potential relaxed the lowest again. DFT relaxed 5 of the proposed structures.", "reaction": "SiH4(g) + HCl(g) → SiH2Cl* + 1.5 H2(g)", "its_energy_eV": {"covered": {"rev-vdW-DF2": -1.16, "r²SCAN+rVV10": -1.34, "optB88-vdW": -1.13, "RPBE": -0.13, "range": "1.21 eV, 129% of their mean size (0.21 eV without RPBE)", "signs": "agree"}, "clean": {"rev-vdW-DF2": -1.77, "r²SCAN+rVV10": -1.88, "optB88-vdW": -1.83, "RPBE": -1.18}}, "rise_from_the_clean_face_eV": {"rev-vdW-DF2": 0.61, "r²SCAN+rVV10": 0.54, "optB88-vdW": 0.7, "RPBE": 1.05, "range": "0.51 eV, 70% of their mean size (0.16 eV without RPBE)", "signs": "agree"}, "in_rev-vdW-DF2": {"bonded": "Si to 1 Ni and 1 Si; H to 1 Ni", "bonded_on_the_clean_face": "Si to 1 Si", "bonds_to_the_slab_Å": {"Si1–Si(s)": [2.33], "Si1–Ni(s)": [2.39], "H3–Ni(s)": [1.61]}, "own_bonds_Å": {"Si1–H2": 1.48, "Si1–H3": 1.61, "Si1–Cl4": 2.06}, "bader_charge_e": 0.09, "bader_charges_e": {"Si1": 1.92, "H2": -0.59, "H3": -0.51, "Cl4": -0.72}, "work_function_eV": {"the_layer_alone": 5.57, "with_it": 5.5}, "wavenumbers_cm-1": "47 105 127 211 279 510 544 683 743 1436 1567 2188", "to_the_nearest_spectators_Å": ["H3–Cl(l) 2.60", "H2–Cl(l) 3.17", "Cl4–Cl(l) 3.29"], "structure_Å": "Si1 0.00 0.00 1.75; H2 -0.76 -1.04 2.50; H3 -1.17 1.03 1.36; Cl4 1.00 1.18 3.11; Si(s) 0.64 -0.74 -0.37; Ni(s) -0.89 1.03 -0.22; Cl(l) -1.72 3.47 2.09; Cl(l) -3.15 -3.06 2.06; Cl(l) 3.88 0.01 2.03"}, "run_times": ["a search for a fragment's layers with the learned potential PET-MAD (106 atoms): 2,197 s on 16 vCPUs (AMD EPYC).", "anneals by molecular dynamics, and relaxations with a learned potential, and not DFT (98 atoms): 112 s on one shared H100.", "relaxations with a learned potential, and not DFT, 2 runs (98 to 102 atoms): 1 to 2 s each on one shared H100.", "rev-vdW-DF2 relaxation of a slab in our DFT code, 9 runs (98 to 102 atoms): 70 to 408 s each on 16 vCPUs (AMD EPYC, Intel Xeon).", "rev-vdW-DF2 single point on a slab in our DFT code, with a search for lower electronic states, 3 runs (98 to 102 atoms): 60 to 979 s each on 16 vCPUs (AMD EPYC, Intel Xeon).", "a search for a fragment's poses with the learned potential PET-MAD (94 atoms): 225 s on 16 vCPUs (AMD EPYC).", "a search for a fragment's poses among spectators with the learned potential PET-MAD (102 atoms): 298 s on 16 vCPUs (Intel Xeon).", "r²SCAN+rVV10 single point on a slab in our DFT code, with a search for lower electronic states, 2 runs (98 to 102 atoms): 278 to 375 s each on 16 vCPUs (AMD EPYC, Intel Xeon).", "optB88-vdW single point on a slab in our DFT code, with a search for lower electronic states, 2 runs (98 to 102 atoms): 72 to 86 s each on 16 vCPUs (AMD EPYC, Intel Xeon).", "RPBE single point on a slab in our DFT code, with a search for lower electronic states, 2 runs (98 to 102 atoms): 53 to 75 s each on 16 vCPUs (AMD EPYC, Intel Xeon).", "rev-vdW-DF2 force constants of an adsorbate by finite differences in our DFT code (102 atoms): 743 s on 16 vCPUs (Intel Xeon)."]}